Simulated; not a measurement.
{"material": "amorphous Ge₃₇Sb₁₄Te₄₉", "family": "selector and phase-change alloys", "design": {"base": "Te", "second": "Sb", "second_percent": 14, "third": "Ge", "third_percent": 37, "fourth": null, "fourth_percent": 0}, "nominal_atomic_percent": {"Ge": 37.0, "Sb": 14.0, "Te": 49.0}, "method": "One cell of this glass, which learned potentials quenched from the melt and DFT then relaxed. One cell's values scatter about the glass's. The melts were cooled under a load, which was chosen to bring six trial glasses near their measured densities. So fast a quench leaves more disorder than a real glass has, and the composition may really crystallise or unmix. The cells were relaxed in r²SCAN+rVV10 at one k-point, without spin, first by VASP and then more tightly by our DFT code, which moved this cell's atoms by up to 0.39 Å. The density, the neighbours, the spectrum and HSE06's levels are our DFT code's, of the cells as it left them. The moduli, the formation energy and any dielectric constant are VASP's, of the cells as VASP had left them. A cell counts as relaxed if no force is over 0.15 eV/Å. A learned potential proposes how the ions follow a strain or a field, and directions in which it slides are pinned. That can leave one cell's modulus a fifth too high. The moduli are Voigt's averages, an upper bound. Neighbours are counted within 0.4 Å of the sum of their covalent radii but not across four-membered rings, and their means are over the atoms. The mean bond length averages each kind of bond's median. The formation energy is from the elements' crystals and molecules, whose runs had their own cutoff and k-meshes, with no correction. The electrons' responses are plain r²SCAN's. The spectrum is our DFT code's, of independent electrons on a 2×2×2 mesh, with the empty bands raised by HSE06's shift. Tauc's line is fitted where α is 100,000 to 400,000 per cm. The index is at 1550 nm, from that spectrum alone. The index leaves out the defects' absorption, below the Tauc gap or under 0.25 eV in r²SCAN. A nearly gapless cell's index can be a fifth from the others'. In plain r²SCAN this cell's gap is 0.28 eV at Γ, but 0.03 eV on the spectrum's mesh, so a gap at Γ overstates its band gap.", "check_against_measurements": {"summary": "Against measurements on chalcogenide films and glasses, this method's mean error, and its root-mean-square error in a change, were: density 3% low and 4% (32 cases, and 1 with no value); Young's modulus 14% low and 20% (32 cases); index 7% high and 11% (18 cases); dielectric constant κ 4% high and 24% (8 cases, and 2 with no value); Tauc gap 22% low and 29% (27 cases). Over amorphous materials of all sorts, they were 1% high and 2% for 50 bond lengths, and 1% high and 13% for 53 coordination numbers. Between like materials the Tauc gap did no better than predicting no change. There were too few cases to judge dielectric constant κ. No formation energy or thermal conductivity was compared. The check didn't have our DFT code's relaxation, spectra and levels, so the errors with those are untested.", "properties": {"density": {"bar": "met", "least_change_taken_as_resolved": "10%"}, "Young's modulus": {"bar": "missed, with an error in a change of 20%, against a bar of 13% and 44% for predicting no change", "least_change_taken_as_resolved": "22%"}, "refractive index": {"bar": "missed, with an error in a change of 11%, against a bar of 3.5% and 22% for predicting no change", "least_change_taken_as_resolved": "13%"}, "mean bond length": {"bar": "missed, with an error in a change of 2.7% among films, against a bar of 2% and 22% for predicting no change", "least_change_taken_as_resolved": "4%"}, "mean coordination number": {"bar": "missed, with an error in a change of 13% (15% among films), against a bar of 10% and 69% for predicting no change", "least_change_taken_as_resolved": "17%"}}, "failed": {"Tauc gap, between like materials": "an error in a change of 29%, against a bar of 9% and 24% for predicting no change"}}, "atoms_in_the_cell": {"Ge": 37, "Sb": 14, "Te": 49}, "density_g_per_cm3": 5.617, "youngs_modulus_gpa": null, "mean_coordination": 2.9, "mean_bond_length_angstrom": 2.739, "formation_energy_ev_per_atom": 0.057, "refractive_index": 4.791, "tauc_gap_ev": 0.462, "bulk_modulus_gpa": null, "shear_modulus_gpa": null, "hse06_gap_between_levels_at_gamma_ev": 0.413, "failures": ["It gave no response to a field. As VASP had left it, its gap in r²SCAN is under 0.25 eV, which is too narrow for a finite field."], "structure_from_the_learned_potential": {"cubic_cell_side_angstrom": 14.647, "positions_angstrom": {"Ge": [[11.212, 1.32, 6.233], [6.781, 2.359, 2.902], [8.594, 11.185, 12.531], [8.054, 11.37, 4.871], [13.824, 10.918, 4.574], [9.984, 12.768, 5.619], [0.984, 11.884, 11.737], [4.416, 13.64, 11.978], [0.392, 14.237, 12.677], [11.929, 11.094, 11.562], [3.833, 1.732, 9.114], [7.595, 1.659, 7.62], [9.376, 9.83, 3.476], [13.298, 7.677, 11.186], [12.277, 2.328, 11.731], [5.232, 11.743, 13.497], [4.114, 2.253, 5.41], [1.28, 9.947, 13.213], [8.87, 7.627, 6.769], [5.351, 6.339, 10.97], [0.043, 1.829, 1.196], [14.535, 13.241, 3.853], [11.102, 5.298, 3.696], [10.454, 4.268, 8.88], [11.966, 9.057, 12.976], [8.423, 7.619, 12.724], [2.396, 3.972, 2.574], [5.953, 7.34, 13.213], [10.552, 8.882, 5.462], [1.065, 13.169, 8.361], [8.033, 3.819, 11.704], [12.912, 0.785, 9.308], [8.146, 7.994, 2.22], [0.437, 0.978, 4.849], [3.849, 7.779, 0.173], [8.351, 5.346, 0.979], [0.165, 6.585, 0.035]], "Sb": [[0.197, 4.375, 9.868], [2.907, 5.816, 8.112], [13.252, 8.697, 2.789], [5.759, 2.667, 12.748], [4.808, 12.209, 6.905], [9.656, 9.402, 14.332], [0.643, 4.904, 4.383], [8.771, 8.148, 10.065], [4.854, 4.194, 3.625], [8.091, 13.809, 1.139], [3.213, 10.577, 5.067], [5.931, 12.974, 4.33], [5.447, 6.675, 4.993], [11.596, 14.169, 0.266]], "Te": [[5.798, 4.933, 0.001], [11.035, 11.263, 2.175], [11.493, 6.621, 1.374], [9.791, 14.196, 7.796], [5.941, 0.41, 10.29], [12.898, 3.273, 8.048], [12.158, 13.67, 12.16], [9.728, 2.122, 10.612], [8.543, 6.317, 4.325], [3.875, 4.133, 11.179], [9.747, 11.171, 10.144], [3.252, 10.503, 0.218], [2.438, 1.371, 2.696], [5.341, 3.411, 7.513], [7.319, 0.735, 5.016], [9.303, 3.44, 6.497], [9.643, 5.286, 13.221], [13.716, 10.127, 14.633], [11.41, 7.442, 9.297], [12.583, 7.229, 5.228], [11.905, 2.3, 14.408], [2.968, 0.514, 13.425], [2.403, 12.559, 3.239], [9.134, 2.907, 1.918], [1.268, 7.674, 2.305], [11.852, 11.004, 6.454], [14.278, 13.652, 1.168], [7.517, 5.427, 9.662], [13.964, 10.873, 9.951], [6.296, 10.18, 11.672], [3.076, 14.435, 6.985], [7.259, 9.806, 6.795], [0.265, 6.864, 8.572], [13.235, 4.978, 12.103], [0.89, 10.558, 6.633], [4.447, 7.975, 9.172], [13.63, 14.265, 6.935], [0.787, 0.732, 10.244], [1.946, 7.488, 12.646], [1.654, 4.311, 0.13], [8.305, 13.799, 12.979], [5.541, 8.523, 2.872], [3.212, 11.89, 10.401], [1.658, 3.1, 6.378], [13.339, 2.601, 3.535], [5.676, 0.669, 1.228], [6.69, 11.343, 1.085], [11.081, 14.421, 3.945], [2.629, 6.98, 5.529]]}}, "structure_relaxed_by_dft": {"cubic_cell_side_angstrom": 14.654, "positions_angstrom": {"Ge": [[11.192, 1.244, 6.312], [6.912, 2.66, 2.972], [8.633, 11.236, 12.609], [8.029, 11.397, 4.86], [13.86, 10.811, 4.67], [9.944, 12.724, 5.74], [0.993, 11.858, 11.751], [4.395, 13.677, 11.896], [0.438, 14.214, 12.733], [11.936, 10.875, 11.576], [3.799, 1.822, 8.996], [7.6, 1.866, 7.639], [9.27, 9.797, 3.451], [13.325, 7.506, 11.105], [12.26, 2.188, 11.746], [5.267, 11.787, 13.404], [4.119, 2.509, 5.189], [1.387, 9.841, 13.12], [8.688, 7.612, 6.753], [5.413, 6.349, 10.993], [0.043, 1.68, 1.237], [14.575, 13.17, 3.953], [10.963, 5.341, 3.65], [10.603, 4.231, 9.025], [12.008, 8.817, 13.002], [8.457, 7.598, 12.676], [2.194, 4.057, 2.642], [5.98, 7.406, 13.228], [10.391, 8.924, 5.499], [1.204, 13.26, 8.357], [8.094, 3.744, 11.622], [12.965, 0.752, 9.409], [8.046, 7.933, 2.16], [0.479, 0.868, 4.997], [3.973, 7.944, 0.581], [8.408, 5.272, 0.895], [0.293, 6.621, 14.647]], "Sb": [[0.332, 4.336, 9.854], [2.895, 5.997, 8.062], [13.237, 8.722, 2.692], [5.792, 2.717, 12.707], [4.903, 12.388, 6.952], [9.728, 9.291, 14.366], [0.286, 4.728, 4.417], [8.827, 8.151, 10.006], [4.756, 4.486, 3.32], [8.087, 14.05, 1.095], [3.312, 10.615, 5.226], [5.936, 13.067, 4.345], [5.131, 6.777, 4.985], [11.63, 13.982, 0.376]], "Te": [[5.829, 4.942, 14.541], [11.311, 11.033, 2.387], [11.412, 6.694, 1.338], [9.664, 14.208, 7.855], [5.89, 0.424, 10.185], [13.019, 3.178, 8.125], [12.186, 13.419, 12.293], [9.764, 1.974, 10.573], [8.369, 6.262, 4.321], [3.889, 4.169, 11.166], [9.74, 11.089, 10.166], [3.269, 10.627, 0.156], [2.402, 1.412, 2.742], [5.303, 3.53, 7.395], [7.115, 0.918, 5.065], [9.477, 3.544, 6.596], [9.679, 5.222, 13.135], [13.805, 10.084, 14.513], [11.404, 7.427, 9.169], [12.404, 7.293, 5.157], [11.993, 2.115, 14.506], [2.995, 0.394, 13.518], [2.437, 12.494, 3.33], [9.281, 2.807, 1.741], [1.678, 7.655, 2.145], [11.817, 10.937, 6.534], [14.313, 13.433, 1.272], [7.519, 5.36, 9.628], [13.985, 10.883, 9.931], [6.378, 10.275, 11.575], [3.134, 14.587, 6.88], [7.065, 9.775, 6.695], [0.196, 6.854, 8.588], [13.321, 4.832, 12.088], [0.973, 10.714, 6.749], [4.526, 8.036, 9.208], [13.587, 14.154, 7.053], [0.858, 0.804, 10.341], [1.998, 7.373, 12.595], [1.464, 4.133, 0.163], [8.306, 13.916, 12.942], [5.458, 8.727, 2.922], [3.189, 11.948, 10.315], [1.717, 3.287, 6.384], [13.333, 2.446, 3.562], [5.725, 0.915, 1.335], [6.724, 11.535, 0.979], [10.866, 14.428, 4.025], [2.355, 7.131, 5.519]]}}, "structure_as_vasp_had_left_it": {"cubic_cell_side_angstrom": 14.671, "positions_angstrom": {"Ge": [[11.23, 1.258, 6.351], [6.944, 2.617, 2.958], [8.615, 11.23, 12.63], [8.03, 11.403, 4.84], [13.845, 10.926, 4.552], [9.978, 12.739, 5.687], [0.959, 11.939, 11.795], [4.385, 13.677, 11.92], [0.418, 14.305, 12.739], [11.941, 10.919, 11.608], [3.822, 1.759, 9.04], [7.616, 1.803, 7.662], [9.287, 9.827, 3.412], [13.305, 7.527, 11.132], [12.233, 2.206, 11.777], [5.243, 11.775, 13.404], [4.188, 2.35, 5.253], [1.291, 9.942, 13.199], [8.793, 7.656, 6.747], [5.36, 6.298, 11.032], [0.012, 1.816, 1.219], [14.521, 13.305, 3.896], [11.039, 5.258, 3.72], [10.598, 4.234, 9.056], [12.015, 8.86, 13.055], [8.442, 7.608, 12.727], [2.32, 4.037, 2.612], [5.982, 7.279, 13.272], [10.482, 8.911, 5.417], [1.17, 13.215, 8.381], [8.059, 3.726, 11.651], [12.983, 0.768, 9.419], [8.09, 7.912, 2.179], [0.462, 0.955, 5.026], [3.869, 7.809, 0.233], [8.709, 5.363, 0.952], [0.176, 6.637, 0.052]], "Sb": [[0.333, 4.353, 9.865], [2.931, 5.93, 8.078], [13.337, 8.749, 2.791], [5.768, 2.733, 12.812], [4.848, 12.349, 6.889], [9.722, 9.34, 14.421], [0.486, 4.857, 4.402], [8.755, 8.13, 10.032], [4.84, 4.389, 3.467], [8.097, 13.95, 1.141], [3.275, 10.644, 5.052], [5.943, 13.115, 4.327], [5.261, 6.801, 4.947], [11.562, 14.092, 0.381]], "Te": [[5.897, 4.914, 14.665], [11.166, 11.194, 2.221], [11.384, 6.536, 1.365], [9.715, 14.185, 7.847], [5.92, 0.363, 10.221], [13.022, 3.201, 8.127], [12.18, 13.483, 12.322], [9.752, 1.96, 10.602], [8.43, 6.246, 4.352], [3.854, 4.113, 11.197], [9.738, 11.084, 10.202], [3.287, 10.555, 0.154], [2.396, 1.426, 2.669], [5.34, 3.458, 7.447], [7.292, 0.868, 5.05], [9.454, 3.536, 6.634], [9.694, 5.228, 13.071], [13.752, 10.171, 14.622], [11.362, 7.428, 9.209], [12.509, 7.238, 5.206], [11.941, 2.233, 14.542], [2.999, 0.365, 13.576], [2.362, 12.555, 3.206], [9.36, 2.823, 1.835], [1.459, 7.731, 2.246], [11.863, 10.939, 6.462], [14.269, 13.592, 1.216], [7.476, 5.362, 9.662], [13.985, 11.0, 9.941], [6.365, 10.259, 11.591], [3.088, 14.553, 6.903], [7.126, 9.799, 6.72], [0.252, 6.894, 8.642], [13.338, 4.861, 12.105], [0.932, 10.669, 6.588], [4.517, 8.015, 9.268], [13.6, 14.174, 7.06], [0.881, 0.766, 10.296], [1.877, 7.455, 12.65], [1.563, 4.27, 0.153], [8.309, 13.905, 13.0], [5.461, 8.608, 2.786], [3.163, 11.926, 10.371], [1.774, 3.286, 6.396], [13.383, 2.636, 3.563], [5.762, 0.892, 1.32], [6.632, 11.517, 1.006], [11.02, 14.455, 4.036], [2.478, 7.162, 5.563]]}}, "notes_on_the_results": {"why_null": "Values of youngs_modulus_gpa, bulk_modulus_gpa and shear_modulus_gpa that aren't known to be sound are left out."}, "run_times": ["melt and quench on a learned NEP in LAMMPS, and an anneal on PET-MAD-S 1.6, 6 runs (100 atoms): 1,048 to 1,303 s each on 4 vCPUs (AMD EPYC).", "r²SCAN+rVV10 relaxation in our DFT code, 6 runs (100 atoms): 72 to 235 s each on 8 vCPUs (AMD EPYC).", "r²SCAN optical spectrum and HSE06 levels in our DFT code, 6 runs (100 atoms): 110 to 264 s each on 16 vCPUs (AMD EPYC, Intel Xeon)."]}